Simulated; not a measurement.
{"formula": "Mn3Pd5Sn2", "space_group": "R-3m", "property": "Bader charges", "method": {"name": "r²SCAN, with Bader's analysis of the density", "program": "our DFT code", "known_error": "In our tests on over 100 crystals, our DFT code's and VASP's mean charges of an element differed by 0.01 e in the median, and by about 0.3 e at most, in perchlorates, where our DFT code's match a calculation with all the electrons."}, "notes": ["Sites are numbered by element in the order of the structure's list, and are given only where an element's atoms differ by 0.05 e or more.", "A Bader charge is not an oxidation state: in a salt it's usually smaller, and in an alloy it also counts how the atoms share the space.", "Our own script averages the atoms' charges, and gives any maximum of the density on a bond between two like atoms of a non-metal or metalloid to those atoms.", "Electrons between the atoms, as in an electride, count as an atom's unless the density has a maximum there.", "The values leave out spin–orbit coupling.", "The remaining notes are on the crystal's structure and ground state.", "r²SCAN can give a metal moments that are too large, or that the real one lacks, and can choose the wrong order."], "structure": {"cell": {"a": 4.493, "c": 55.123}, "sites": [["Mn", "3a", 0, 0, 0], ["Mn", "3b", 0, 0, 0.5], ["Mn", "6c", 0, 0, 0.0994], ["Mn", "6c", 0, 0, 0.3016], ["Pd", "6c", 0, 0, 0.049], ["Pd", "6c", 0, 0, 0.15], ["Pd", "6c", 0, 0, 0.2508], ["Pd", "6c", 0, 0, 0.3497], ["Pd", "6c", 0, 0, 0.4497], ["Sn", "6c", 0, 0, 0.2004], ["Sn", "6c", 0, 0, 0.3994]], "relaxed_in": "r²SCAN", "starting_structure": "a calculated one from the Materials Project"}, "values": {"mean_charges_e": {"Mn": 0.87, "Pd": -0.73, "Sn": 0.51}, "charges_of_unlike_sites_e": {"Pd1": -0.73, "Pd2": -0.7, "Pd3": -0.7, "Pd4": -0.81, "Pd5": -0.7}, "mean_basin_volumes_Å3": {"Mn": 11.6, "Pd": 18.3, "Sn": 17.0}}, "ground_state": {"method": "r²SCAN", "program": "our DFT code", "energy_above_hull_meV_per_atom": 17, "magnetic_order": "ferrimagnetic"}, "run_times": {"this_property": ["Our DFT code, r²SCAN single point with Bader charges (20 atoms, 361 k-points, spin-polarised): 98 s on 16 vCPUs (Intel Xeon)."]}}